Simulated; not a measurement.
{"formula": "ZrS", "space_group": "P4/nmm", "property": "shifts of the vibrations at Γ with pressure", "method": {"name": "harmonic modes at Γ, from force constants by perturbation theory in r²SCAN, in cells with 2% less and more volume, with the shape and atoms relaxed", "program": "The DFT code, with our own scripts for the modes and their slopes", "known_error": "In our only test on a metal, Sb, the slope was nearly twice the measured one, while in 14 insulators without moments, half of 62 measured slopes, all under 10 cm⁻¹ per GPa, were met within 0.4."}, "notes": ["A Grüneisen parameter is −d ln ν/d ln V, and a slope is that times the frequency over the bulk modulus, both at zero pressure and 0 K.", "Under 50 cm⁻¹ neither a Grüneisen parameter nor a slope counts as a value, since a small error in the forces can change them much.", "In our tests, two codes' Grüneisen parameters differed by up to 0.15 for lines above 170 cm⁻¹, and mostly by up to 0.4 for those from 90 to 150, and none under 90 was compared. For a line near 90 cm⁻¹ that pressure softens fast, they were −5.9 and −4.4.", "The k-points can move a metal's low modes far: in our tests a denser mesh raised one by half in one metal, and made a large imaginary one real in another."], "caution": "Some of these results are doubtful; see the notes after them.", "values": {"highest_mode_slope_cm-1_per_GPa": 4.2, "highest_mode_gruneisen_parameter": 1.72, "least_gruneisen_parameter_of_modes_from_50_cm-1": 0.16, "modes": [{"frequency_cm-1": 30, "symmetry": "Eg", "allowed_in": "Raman", "gruneisen_parameter": null, "slope_cm-1_per_GPa": null, "kinetic_energy_and_motion": "Zr 83%, S 17%"}, {"frequency_cm-1": 204, "symmetry": "A1g", "allowed_in": "Raman", "gruneisen_parameter": 0.16, "slope_cm-1_per_GPa": 0.3, "kinetic_energy_and_motion": "Zr 98%"}, {"frequency_cm-1": 228, "symmetry": "A2u", "allowed_in": "infrared", "gruneisen_parameter": 2.38, "slope_cm-1_per_GPa": 4.5, "kinetic_energy_and_motion": "S 74%, Zr 26%; stretches Zr–S"}, {"frequency_cm-1": 235, "symmetry": "A1g", "allowed_in": "Raman", "gruneisen_parameter": 2.13, "slope_cm-1_per_GPa": 4.2, "kinetic_energy_and_motion": "S 98%; stretches Zr–S"}, {"frequency_cm-1": 292, "symmetry": "Eu", "allowed_in": "infrared", "gruneisen_parameter": 1.38, "slope_cm-1_per_GPa": 3.4, "kinetic_energy_and_motion": "S 74%, Zr 26%; stretches Zr–S"}, {"frequency_cm-1": 294, "symmetry": "Eg", "allowed_in": "Raman", "gruneisen_parameter": 1.72, "slope_cm-1_per_GPa": 4.2, "kinetic_energy_and_motion": "S 83%, Zr 17%; stretches Zr–S"}], "bulk_modulus_GPa": 119, "percent_change_of_axes_for_1_percent_of_volume": {"a": 0.25, "c": 0.51}}, "structure": {"origin_choice": 2, "cell": {"a": 3.602, "c": 5.552}, "sites": [["Zr", "2c", 0.25, 0.25, 0.1861], ["S", "2c", 0.25, 0.25, 0.7036]], "relaxed_in": "r²SCAN", "starting_structure": "a calculated one from the Materials Project"}, "ground_state": {"method": "r²SCAN", "program": "dft", "energy_above_hull_meV_per_atom": 197, "magnetic_order": "none"}, "notes_on_the_results": {"notes": ["If it's really a metal, free electrons largely hide the infrared lines.", "A separate calculation of its harmonic spectrum, by frozen waves, found no imaginary mode at its own wavevectors.", "The remaining notes are on the crystal's structure and ground state.", "The crystal lies 197 meV per atom above another structure of this formula, one built by analogy with a form of HfS, in space group P-6m2."]}, "run_times": {"this_property": ["r²SCAN relaxation in a fixed cell, 7 runs (4 atoms, 2,916 k-points): from 6 s (3 steps) to 11 s (4 steps) on 16 vCPUs (AMD EPYC), summing to 59 s.", "r²SCAN DFPT Γ-point phonons with their ground state, 3 runs (4 atoms, 2,704 k-points): 1.7 to 1.8 min each on 16 vCPUs (AMD EPYC), summing to 5.3 min.", "Together these used 1.7 vCPU-hours."]}}